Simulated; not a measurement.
{"formula": "Sc5Rh2Pt", "space_group": "I4/mcm", "property": "Bader charges", "method": {"name": "r²SCAN, with Bader's analysis of the density", "program": "our DFT code", "known_error": "In our tests on over 100 crystals, our DFT code's and VASP's mean charges of an element differed by 0.01 e in the median, and by about 0.3 e at most, in perchlorates, where our DFT code's match a calculation with all the electrons."}, "notes": ["A Bader charge is not an oxidation state: in a salt it's usually smaller, and in an alloy it also counts how the atoms share the space.", "Our own script averages the atoms' charges, and gives any maximum of the density on a bond between two like atoms of a non-metal or metalloid to those atoms.", "Electrons between the atoms, as in an electride, count as an atom's unless the density has a maximum there.", "The values leave out spin–orbit coupling."], "values": {"mean_charges_e": {"Sc": 1.46, "Rh": -2.1, "Pt": -3.08}, "mean_basin_volumes_Å3": {"Sc": 12.4, "Rh": 27.2, "Pt": 38.8}}, "structure": {"cell": {"a": 6.92, "c": 12.98}, "sites": [["Sc", "4c", 0, 0, 0], ["Sc", "16l", 0.171, 0.671, 0.1447], ["Rh", "8h", 0.3644, 0.8644, 0], ["Pt", "4a", 0, 0, 0.25]], "relaxed_in": "r²SCAN", "starting_structure": "a calculated one from the Alexandria database"}, "ground_state": {"method": "r²SCAN", "program": "our DFT code", "energy_above_hull_meV_per_atom": 59, "magnetic_order": "none"}, "run_times": {"this_property": ["Our DFT code, r²SCAN single point with Bader charges (16 atoms, 288 k-points): 37 s on 4 vCPUs (Intel Xeon)."]}}